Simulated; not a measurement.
{"formula": "Ag5(PO4)F2", "space_group": "Amm2", "property": "band gap under pressure", "method": {"name": "r²SCAN, from cells of slightly less and more volume with the shape and atoms relaxed, at 0 K", "program": "dft", "known_error": "In our tests of r²SCAN on nine mostly stiff crystals without moments, the gap's dE/d ln V was on average 1.0 eV from the measured one and its dE/dP 7 meV per GPa, though a soft crystal's error per GPa can be many times that."}, "notes": ["The remaining notes are on the crystal's structure and ground state.", "r²SCAN puts Cu's and Ag's filled d levels too high, so such a compound's gap is typically 0.8 to 1.5 eV too narrow, and can close."], "caution": "Some of these results are doubtful; see the notes after them.", "values": {"gap_slope_with_pressure_meV_per_GPa": 13.8, "gap_slope_with_log_volume_eV": -0.98, "least_direct_gap_slope_with_log_volume_eV": 0.53, "hydrostatic_bulk_modulus_GPa": 71.1}, "structure": {"cell": {"a": 6.813, "b": 8.849, "c": 5.519}, "sites": [["Ag", "2a", 0, 0, 0], ["Ag", "8f", 0.2594, 0.1649, 0.3934], ["P", "2b", 0.5, 0, 0.8863], ["O", "4c", 0.3182, 0, 0.0546], ["O", "4e", 0.5, 0.1438, 0.7273], ["F", "4d", 0, 0.1886, 0.6669]], "relaxed_in": "r²SCAN", "starting_structure": "a calculated one, made by putting other elements into a structure from the Materials Project or the Crystallography Open Database and relaxing it with the learned potential PET-OMat"}, "ground_state": {"method": "r²SCAN", "program": "dft", "energy_above_hull_meV_per_atom": 22, "band_gap_eV": 0.38, "magnetic_order": "none"}, "notes_on_the_results": {"notes": ["With 1% less and more volume (steps of 0.01 in ln V), and the shape and atoms relaxed, the pressure changes by +0.72 and −0.70 GPa, which is a bulk modulus of 71.1 GPa. Each 1% of volume changes a by 0.06%, b by 0.66% and c by 0.27%.", "The r²SCAN gap changes by +10 meV when squeezed and by −9 meV when stretched, so dE/d ln V is −0.98 eV and dE/dP is 13.8 meV per GPa.", "The least direct gap changes by −5 meV when squeezed and by +5 meV when stretched, so its dE/d ln V is 0.53 eV and its dE/dP is −7.4 meV per GPa.", "In this method a strain lowers the structure's energy, so it is mechanically unstable, and these results are for it with its symmetry kept.", "A slope of under 1 eV in the volume is within the method's error, so even its sign is unsure.", "The remaining notes are on the crystal's structure and ground state.", "The crystal's relaxation moved far from the starting structure."]}, "run_times": {"this_property": ["r²SCAN relaxation in a fixed cell, 8 runs (12 atoms, 240 k-points): from 12 s (1 step) to 28 s (6 steps) on 16 vCPUs (AMD EPYC), summing to 2.5 min.", "r²SCAN single point with band energies, 3 runs (12 atoms, 144 k-points, bands at 34 k-points): 22 to 24 s each on 4 vCPUs (AMD EPYC), summing to 69 s.", "Together these used 44 vCPU-minutes."]}}